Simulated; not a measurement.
{"formula": "SrCa2Te3", "space_group": "Immm", "property": "point defect", "of": {"defect": "interstitial Ca"}, "method": {"name": "HSE06 supercell at one k-point, with the atoms held where r²SCAN+rVV10 left them after a search in PBEsol, and corrected for its size", "program": "VASP 6.6.1, with our DFT code for the band gap and the permittivities, and pydefect 0.10.1 for the correction"}, "notes": ["Charges from +2 to 0 were calculated, in a supercell of 48 atoms whose images lie 11.2 Å apart. There, at one mean-value k-point, away from Γ, VASP relaxed six defect structures with PBEsol, and then, with r²SCAN+rVV10, the best at each charge that the defect held. A relaxation stops, often at its first step in the second functional, once it is predicted to gain under 4 meV more in the first or 8 meV in the second, and that gain is counted. One that runs out of steps may have up to 50 meV left. The size correction (after Kumagai and Oba) uses a static permittivity of 11.0 to 11.6 by axis.", "Only its likeliest places were calculated, so a lower one may have been missed. Only the nearest neighbours are listed, so longer bonds may be left out.", "The remaining notes are on the crystal's structure and ground state.", "The gap in r²SCAN+rVV10 is typically 20 to 30% too narrow, by our tests.", "With spin–orbit coupling a gap in r²SCAN+rVV10 is usually too narrow, so it needn't be nearer the real one than the gap without."], "caution": "Some of these results are doubtful; see the notes after them.", "structure": {"cell": {"a": 4.561, "b": 6.472, "c": 13.688}, "sites": [["Sr", "2a", 0, 0, 0], ["Ca", "4i", 0, 0, 0.3345], ["Te", "2d", 0.5, 0, 0.5], ["Te", "4j", 0.5, 0, 0.1738]], "relaxed_in": "r²SCAN+rVV10", "starting_structure": "a calculated one from the Alexandria database"}, "values": {"host_band_gap_eV": 2.33, "stable_charges": [2, 1, 0], "further_charges_may_be_stable": true, "transition_levels": [{"charges": "+2/+1", "above_valence_band_eV": null, "below_conduction_band_eV": null}, {"charges": "+1/0", "above_valence_band_eV": null, "below_conduction_band_eV": null}]}, "ground_state": {"method": "r²SCAN+rVV10", "program": "our DFT code", "energy_above_hull_meV_per_atom": 11, "magnetic_order": "none"}, "notes_on_the_results": {"notes": ["VASP then ran HSE06 on two of the defect's structures and on the perfect cell, with the atoms held. Those are the states that were stable in r²SCAN or might become so, and the hybrid hasn't tested any other charge. The valence-band top is the perfect cell's highest level, moved by r²SCAN's step from its k-point to the true top, and the gap of 2.3 eV is HSE06's by our DFT code. These values leave out spin–orbit coupling, which narrows the ground state's gap by 0.27 eV.", "A carrier is widely spread in the hybrid. In so small a cell its exchange with itself and the size correction then make its level too deep, so that isn't settled.", "As the Fermi level rises through the gap, the defect's charge goes from +2 to +1, then 0. (+2/+1) isn't settled, and came out 2.02 eV above the valence-band top and 0.31 eV below the conduction-band bottom. (+1/0) isn't settled: at a charge of 0, a further electron may well be held like the one before it, but this method can't show by how much. It isn't known whether the defect can turn negative.", "Counting from the valence-band top, the study from r²SCAN+rVV10's energies, in the same gap, has (+2/+1) shallow, about 0.15 eV from the conduction-band bottom by a hydrogen-like model; (+1/0) shallow, about 0.039 eV from the conduction-band bottom by a hydrogen-like model.", "At a charge of +2, it has 4 Te at 2.84 to 2.87 Å, 3 Ca at 3.25 to 3.29 Å and 1 Sr at 3.27 Å. At a charge of +1, with one unpaired electron, it has 4 Te at 2.84 to 2.87 Å, 3 Ca at 3.23 to 3.27 Å and 1 Sr at 3.25 Å.", "At a charge of +1 a carrier has a wide orbital, which in so small a cell gains up to 0.08 eV too much by exchange with itself, so it may be bound that much less."], "on_the_method": {"known_error": "This sort of defect wasn't checked systematically, but donors' levels deeper than 0.1 eV were 0.3 eV from measured ones on average, and anion vacancies' 0.5 eV."}}, "run_times": {"this_property": ["Our DFT code, r²SCAN single point, 2 runs (6 atoms): 6 s (48 k-points) and 11 s (192 k-points) on 4 vCPUs (AMD EPYC).", "Our DFT code, r²SCAN single point with band energies, 3 runs (6 atoms, 48 k-points): from 11 s (bands at 18 k-points) to 15 s (bands at 38 k-points) on 4 vCPUs (AMD EPYC), summing to 39 s.", "Our DFT code, HSE06 single point with band energies (6 atoms, 48 k-points, bands at 2 k-points): 47 s on 16 vCPUs (Intel Xeon).", "Our DFT code, r²SCAN single point with band energies (6 atoms, 135 k-points, bands at 4 k-points): 7 s on 4 vCPUs (Intel Xeon).", "Our DFT code, r²SCAN DFPT Γ-point phonons, permittivity and Born charges with their ground state (6 atoms, 72 k-points, further k-points of its own for the field's response): 32 s on 16 vCPUs (Intel Xeon).", "pydefect, finite-size charge corrections, 7 runs: 1 to 3 s each on 4 vCPUs (AMD EPYC), summing to 14 s.", "Its runs, timed or not, include those on the perfect crystal, and the semilocal search for the defect's structures."]}}